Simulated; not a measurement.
{"formula": "KLiCu2Cl4", "space_group": "I222", "property": "relaxed structure and formation energy", "method": {"name": "r²SCAN+rVV10", "program": "dft"}, "notes": ["A learned potential took the relaxation's first steps, and DFT finished it. No distortion of lower symmetry was looked for, except any that an order of spins or orbitals brings, so the crystal may be unstable against one.", "The hull is built from a list of measured and predicted phases of these elements, in the same method. Most of those were relaxed by a learned potential and then loosely by DFT, which in a few left the potential's cell as it was.", "In our tests the cohesive energies of 22 transition metals missed by 0.4 eV per atom on average, and a compound carries its elements' errors in proportion.", "The formation energy is relative to bcc K, bcc Li, fcc Cu and Cl₂ molecules.", "Our list of phases has no other structure of this formula, so none was compared.", "r²SCAN binds monovalent Cu in halides too weakly against divalent Cu and the metal, by 0.3 to 0.5 eV for each Cu atom in our tests against measurement. So it makes the real CuCl, CuBr and CuI unstable, and halides with less Cu too stable.", "r²SCAN+rVV10 puts Cu's and Ag's filled d levels too high, so such a compound's gap is typically 1 to 2 eV too narrow, and can close."], "values": {"formation_energy_eV_per_atom": -1.392, "energy_above_hull_meV_per_atom": 32, "cohesive_energy_eV_per_atom": 3.4, "band_gap_eV": 2.32, "gap_is_direct": false, "least_direct_gap_eV": 3.18, "density_g_per_cm3": 2.9, "volume_Å3_per_atom": 22.57, "magnetic_order": "none", "dimensions_of_bonding": 3, "is_polar": false, "nearest_neighbours_Å": {"Cu–Cl": 2.15, "Li–Cl": 2.37, "K–Cl": 3.21}, "neighbours": {"K": "8 Cl at 3.21 Å", "Li": "4 Cl at 2.37 Å [LiCl₄ tetrahedron, angles 104 to 115°]", "Cu": "4 Cl (2 at 2.15 and 2 at 3.04 Å, the nearest two 176° apart) and 1 Cu at 2.55 Å [CuCl₄, with angles of 85, 93, 131 and 176°; 2 more Cl at 3.40 Å]", "Cl": "2 Cu at 2.15 and 3.04 Å, 1 Li at 2.37 Å and 2 K at 3.21 Å"}, "shortest_distances_of_other_pairs_Å": {"Li–Cu": 3.44, "K–Cu": 3.84, "K–Li": 3.91}, "lowest_mixture_of_other_formulas": [{"formula": "K2Cu2Cl5", "space_group": "Ima2", "share_of_atoms": 0.562, "formation_energy_eV_per_atom": -1.447, "structure_is_from": "Alexandria"}, {"formula": "LiCl", "space_group": "Fm-3m", "share_of_atoms": 0.25, "formation_energy_eV_per_atom": -2.126, "structure_is_from": "the Materials Project"}, {"formula": "Cu3Cl4", "space_group": "I-42m", "share_of_atoms": 0.109, "formation_energy_eV_per_atom": -0.725, "structure_is_from": "OQMD"}, {"formula": "Cu", "share_of_atoms": 0.078}], "energy_above_that_mixture_meV_per_atom": 32}, "structure": {"cell": {"a": 6.387, "b": 7.233, "c": 7.816}, "sites": [["K", "2a", 0, 0, 0], ["Li", "2c", 0, 0, 0.5], ["Cu", "4j", 0, 0.5, 0.1632], ["Cl", "8k", 0.2298, 0.1762, 0.3261]], "relaxed_in": "r²SCAN+rVV10", "before_relaxation": {"source": "a calculated one from the Alexandria database", "space_group": "I222", "cell": {"a": 6.455, "b": 7.619, "c": 8.256}, "sites": [["K", "2a", 0, 0, 0], ["Li", "2c", 0, 0, 0.5], ["Cu", "4j", 0, 0.5, 0.1577], ["Cl", "8k", 0.231, 0.1651, 0.3281]]}}, "notes_on_the_results": {"notes": ["Through its 4 Cl, Li shares corners with 8 Cu. Through its 4 Cl, Cu shares corners with 4 Li and 4 Cu (Cu–Cl–Cu 149°). That count leaves out K.", "The relaxed crystal is itself among the listed phases, one from Alexandria.", "No moments survive from a start with parallel spins.", "The band gap is indirect, from the zone-boundary point k = (0, 0, 1) to Γ. The least direct gap lies at a point near k = (0, 0, 0.23). Here k is in the reciprocal axes of the conventional cell."], "on_the_method": {"known_error": "On compounds with a large volume per atom in our tests, it missed measured formation enthalpies by 0.06 eV per atom and volumes by 1.7% on average. Its competing phases and elements may have used any of our builds. Put on one zero, their energies agreed within 0.13 meV per atom in nine of ten, but about one magnetic run in fifty ended in another state."}}, "run_times": {"relaxation_and_ground_state": ["The learned potential PET-MAD, first guess at the structure, which DFT may not use (8 atoms): 13 s on 4 vCPUs (AMD EPYC).", "r²SCAN+rVV10 single point, 2 runs (8 atoms): 21 s (45 k-points, spin-polarised) and 30 s (6×6×6 k-mesh) on 4 vCPUs (Intel Xeon).", "r²SCAN+rVV10 relaxation (8 atoms, 45 k-points, 5 steps): 23 s on 4 vCPUs (Intel Xeon).", "r²SCAN+rVV10 single point with band energies, 3 runs (8 atoms, 4×4×4 k-mesh): from 22 s (bands at 16 k-points) to 31 s (bands at 70 k-points) on 4 vCPUs (Intel Xeon), summing to 76 s.", "Together these used 11 vCPU-minutes."]}}